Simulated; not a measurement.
{"material": "CaAuIn", "space_group": "Pnma (62)", "method": "Plane-wave PAW DFT in our DFT code, on a perfect, fully ordered crystal, which may really be disordered, or stable only at another pressure or temperature. The main method, r²SCAN, relaxed it at 0 K within its space group, and searched its primitive cell for a lower electronic or magnetic state. Its Fermi surface is in r²SCAN, PBEsol, LAK (the meta-GGA of Lebeda, Aschebrock and Kümmel), HSE06 and r²SCAN with spin–orbit coupling, all from that structure and any moments, with no further search. Spin–orbit coupling is left out unless it's named. The interpolated bands were cut into sheets at a row of energies, for a thermal mean at 295 K, and Chambers's formula was summed over the electrons' semiclassical orbits on them, without magnetic breakdown. Except in any section on phonons, the scattering isn't calculated. Every state is assumed to have either the same mean free path λ or the same relaxation time, whose size then cancels from the weak-field Hall coefficient. In r²SCAN, PBEsol, LAK, HSE06 and r²SCAN with spin–orbit coupling the sheets are the program's coarser ones, since the run with the usual ones failed. The Hall tensors for assumed scattering in r²SCAN, PBEsol, LAK, HSE06 and r²SCAN with spin–orbit coupling, at 295 K, and any bands' parts of them, come instead from further runs, in which our own code summed the weak-field limit of Chambers's formula over the sheets' triangles, with no orbits. Those sheets were cut at the usual accuracy, though in r²SCAN, PBEsol, LAK, HSE06 and r²SCAN with spin–orbit coupling without the program's optional refinement.", "definitions": "The Hall tensor R is that of E = (R B) × J, and is negative for electrons. Its mean is a third of its trace. The Hall density is 1/|eR|, from that mean, and counts the carriers only for a single round pocket. ρλ is the resistivity times an equal path, and its mean is that of the mean conductivity. The Hall mobility is the size of the mean R over the mean resistivity, so in an anisotropic metal it mixes directions. It's left out where the anisotropy is extreme, or puts it above the mobility for every choice of axes. The ballistic conductance is per area of the named plane. x lies along a, y in the plane of a and b, and z at right angles to both.", "tests": "Our tests, as shares of a Hall tensor's largest component (or of 0.5e-10 m³/C, if that is more), for assumed scattering: in the main method, finer meshes and sheets moved about 4,000 metals' tensors at 0 K by a median 0.3%, about one in 100 by over 10%, and the worst by 56%. Our own sum over the triangles stands in for the orbits where the usual sheets failed, where ρλ differs over tenfold between directions, or where the tensors at 0 and 295 K lie very far apart. In PBEsol, VASP with BoltzTraP2 repeated 131 cells of up to 8 atoms within a median 2.5% for equal paths and 5% for equal times, though a tenth were over about 20% off, and the worst 73%. The finer settings moved the mean transverse magnetoresistance at 100 T nm by a median 0.3% of itself and up to 20%, where it's over 0.001%. HSE06's k-mesh is twice as coarse as the others', and neither it nor the phonons' meshes were tested.", "lab_check": "Our Hall coefficients missed their lab check, which was fixed beforehand for equal paths. In 15 nonmagnetic compounds at room temperature, two of them silicides and none an aluminide, the main method's differed from the measured ones by a median 59%, with one sign wrong, and 5 of 14 elements' signs were wrong too. For equal times the compounds' differed by 57%, with no sign wrong. With the phonons' own scattering they differed by 39%, with no sign wrong, in the 14 that gave a value. Most of the measurements are of films or were read off figures, and three doubtful ones were left out. Other studies of three of our worst misses, which we looked for only afterwards, differ from those used by up to tenfold and lie nearer to ours, so these figures may overstate our errors up to twofold.", "series": ["Crystals in Pnma with 4 Ca, 4 In and 4 X in the primitive cell: Hall coefficients", "Crystals in Pnma with 4 Au, 4 Ca and 4 X in the primitive cell: Hall coefficients"], "with_the_phonons'_scattering": "Its phonons weren't calculated, so its stability is unchecked too.", "Hall_coefficient_at_295_K_for_assumed_scattering_1e-10_m3_C": {"r²SCAN": {"equal_mean_free_paths": {"field along a": 0.773, "field along b": -5.28, "field along c": -3.62, "mean": -2.71}, "equal_relaxation_times": {"field along a": 3.76, "field along b": -5.59, "field along c": -2.93, "mean": -1.59}}, "PBEsol": {"equal_mean_free_paths": {"field along a": 1.08, "field along b": -4.44, "field along c": -2.57, "mean": -1.98}, "equal_relaxation_times": {"field along a": 3.28, "field along b": -5.69, "field along c": -3.19, "mean": -1.87}}, "LAK": {"equal_mean_free_paths": {"field along a": 0.494, "field along b": -4.93, "field along c": -3.89, "mean": -2.77}, "equal_relaxation_times": {"field along a": 3.45, "field along b": -5.58, "field along c": -2.77, "mean": -1.64}}, "HSE06": {"equal_mean_free_paths": {"field along a": 1.18, "field along b": -5.41, "field along c": -3.74, "mean": -2.66}, "equal_relaxation_times": {"field along a": 4.04, "field along b": -5.72, "field along c": -3.52, "mean": -1.73}}, "r²SCAN with spin–orbit coupling": {"equal_mean_free_paths": {"field along a": 0.098, "field along b": -7.74, "field along c": -5.0, "mean": -4.21}, "equal_relaxation_times": {"field along a": 2.78, "field along b": -9.02, "field along c": -4.98, "mean": -3.74}}}, "its_mean_for_equal_paths": {"sign": "All 5 methods with a value have it negative, though they share that assumption.", "range_across_methods_1e-10_m3_C": 2.23, "as_percent_of_their_mean_size": 78.0}, "from_that_mean": {"r²SCAN": {"sign": "as of electrons", "Hall_density_1e22_per_cm3": 2.3, "Hall_density_per_atom": 0.551, "Hall_mobility_for_each_nm_of_path_cm2_V_s": 1.27}, "PBEsol": {"sign": "as of electrons", "Hall_density_1e22_per_cm3": 3.16, "Hall_density_per_atom": 0.755, "Hall_mobility_for_each_nm_of_path_cm2_V_s": 0.984}, "LAK": {"sign": "as of electrons", "Hall_density_1e22_per_cm3": 2.25, "Hall_density_per_atom": 0.538, "Hall_mobility_for_each_nm_of_path_cm2_V_s": 1.25}, "HSE06": {"sign": "as of electrons", "Hall_density_1e22_per_cm3": 2.35, "Hall_density_per_atom": 0.561, "Hall_mobility_for_each_nm_of_path_cm2_V_s": 1.23}, "r²SCAN with spin–orbit coupling": {"sign": "as of electrons", "Hall_density_1e22_per_cm3": 1.48, "Hall_density_per_atom": 0.354, "Hall_mobility_for_each_nm_of_path_cm2_V_s": 1.84}}, "by_band_in_r²SCAN_for_equal_paths": {"about": "The bands near the Fermi level, upwards in energy, but for those with next to no part. Two that a screw axis sticks together on a face of the zone count as one.", "bands": [{"percent_of_the_conductivity": 1.1, "part_of_the_mean_Hall_coefficient_1e-10_m3_C": 0.976}, {"percent_of_the_conductivity": 47.9, "part_of_the_mean_Hall_coefficient_1e-10_m3_C": 2.7}, {"percent_of_the_conductivity": 51.0, "part_of_the_mean_Hall_coefficient_1e-10_m3_C": -6.36}, {"percent_of_the_conductivity": 0.0, "part_of_the_mean_Hall_coefficient_1e-10_m3_C": -0.02}]}, "magnetoresistance": {"about": "The rise of the resistivity in a field, in % and to no finer than 0.001, for equal paths. It depends only on the field times the path. A mean is over fields and currents along x, y and z. These values have no lab check.", "transverse_mean": {"r²SCAN": {"100 T nm": 2.4, "1000 T nm": 52.0}, "PBEsol": {"100 T nm": 2.7, "1000 T nm": 56.0}, "LAK": {"100 T nm": 2.3, "1000 T nm": 50.0}, "HSE06": {"100 T nm": 2.5, "1000 T nm": 51.0}, "r²SCAN with spin–orbit coupling": {"100 T nm": 2.5, "1000 T nm": 51.0}}, "longitudinal_mean": {"r²SCAN": {"100 T nm": 1.1, "1000 T nm": 19.0}, "PBEsol": {"100 T nm": 1.2, "1000 T nm": 20.0}, "LAK": {"100 T nm": 1.0, "1000 T nm": 18.0}, "HSE06": {"100 T nm": 1.1, "1000 T nm": 18.0}, "r²SCAN with spin–orbit coupling": {"100 T nm": 0.69, "1000 T nm": 15.0}}, "in_r²SCAN_at_100_T_nm": {"field along x": {"current along x": 1.6, "current along y": 1.6, "current along z": 3.2}, "field along y": {"current along x": 3.2, "current along y": 0.46, "current along z": 1.7}, "field along z": {"current along x": 3.6, "current along y": 1.2, "current along z": 1.2}}}, "Fermi_surface": {"r²SCAN": {"rho_lambda_1e-16_ohm_m2": {"along a": 31.2, "along b": 17.4, "along c": 19.7, "mean": 21.4}, "mean_speed_1e5_m_s": 6.46, "ballistic_conductance_1e15_S_m2": {"(001)": 0.355, "(100)": 0.269, "(010)": 0.393, "(110)": 0.367, "(101)": 0.327, "(011)": 0.394, "(111)": 0.37}}, "PBEsol": {"rho_lambda_1e-16_ohm_m2": {"along a": 26.8, "along b": 16.9, "along c": 18.9, "mean": 20.1}, "mean_speed_1e5_m_s": 6.02, "ballistic_conductance_1e15_S_m2": {"(001)": 0.373, "(100)": 0.301, "(010)": 0.409, "(110)": 0.389, "(101)": 0.353, "(011)": 0.409, "(111)": 0.39}}, "LAK": {"rho_lambda_1e-16_ohm_m2": {"along a": 33.6, "along b": 17.7, "along c": 20.3, "mean": 22.1}, "mean_speed_1e5_m_s": 6.64, "ballistic_conductance_1e15_S_m2": {"(001)": 0.343, "(100)": 0.253, "(010)": 0.383, "(110)": 0.356, "(101)": 0.313, "(011)": 0.385, "(111)": 0.359}}, "HSE06": {"rho_lambda_1e-16_ohm_m2": {"along a": 32.1, "along b": 17.5, "along c": 19.8, "mean": 21.6}, "mean_speed_1e5_m_s": 7.53, "ballistic_conductance_1e15_S_m2": {"(001)": 0.353, "(100)": 0.263, "(010)": 0.39, "(110)": 0.364, "(101)": 0.322, "(011)": 0.391, "(111)": 0.366}}, "r²SCAN with spin–orbit coupling": {"rho_lambda_1e-16_ohm_m2": {"along a": 35.3, "along b": 17.4, "along c": 22.1, "mean": 22.9}, "mean_speed_1e5_m_s": 5.74, "ballistic_conductance_1e15_S_m2": {"(001)": 0.319, "(100)": 0.238, "(010)": 0.381, "(110)": 0.352, "(101)": 0.295, "(011)": 0.377, "(111)": 0.353}}}, "at_0_K": {"Hall_coefficient_1e-10_m3_C": {"r²SCAN": {"equal_mean_free_paths": {"field along a": 0.694, "field along b": -5.92, "field along c": -3.72, "mean": -2.98}, "equal_relaxation_times": {"field along a": 3.55, "field along b": -5.91, "field along c": -2.92, "mean": -1.76}}}, "largest_change_of_a_component_with_finer_meshes_and_sheets_in_r²SCAN": {"equal_mean_free_paths": {"1e-10_m3_C": 0.012, "percent_of_the_largest_component": 0.2}, "equal_relaxation_times": {"1e-10_m3_C": 0.013, "percent_of_the_largest_component": 0.2}}}, "copper_calculated_likewise": {"Hall_coefficient_at_295_K_1e-10_m3_C": {"with_the_phonons'_scattering": {"r²SCAN": -0.399, "PBEsol": -0.389, "RPBE": -0.477}, "equal_mean_free_paths": {"r²SCAN": -0.357, "PBEsol": -0.358, "LAK": -0.35, "HSE06": -0.375}, "equal_relaxation_times": {"r²SCAN": -0.452, "PBEsol": -0.453, "LAK": -0.444, "HSE06": -0.472}}, "transverse_magnetoresistance_at_100_T_nm_percent": {"r²SCAN": 0.027, "PBEsol": 0.027, "LAK": 0.027, "HSE06": 0.028}}, "structure_in_r²SCAN": {"conventional_cell": {"lengths_A": [7.3786, 4.627, 8.3985], "angles_deg": [90.0, 90.0, 90.0]}, "primitive_vectors_A": [[7.3786, 0.0, 0.0], [0.0, 4.627, 0.0], [0.0, 0.0, 8.3985]], "fractional_sites": [["Ca", 0.0247, 0.25, 0.1842], ["Ca", 0.4753, 0.75, 0.6842], ["Ca", 0.9753, 0.75, 0.8158], ["Ca", 0.5247, 0.25, 0.3158], ["Au", 0.2724, 0.25, 0.8808], ["Au", 0.2276, 0.75, 0.3808], ["Au", 0.7276, 0.75, 0.1192], ["Au", 0.7724, 0.25, 0.6192], ["In", 0.1588, 0.25, 0.5633], ["In", 0.3412, 0.75, 0.0633], ["In", 0.8412, 0.75, 0.4367], ["In", 0.6588, 0.25, 0.9367]]}, "run_times": ["r²SCAN relaxation of the crystal, with a search for lower electronic states, in our DFT code (12 atoms): 193 s on 32 vCPUs (AMD EPYC).", "r²SCAN Fermi sheets at 295 K, with their orbits in a magnetic field, in our DFT code, in which at least one calculation stopped for want of memory: 200 s on 16 vCPUs (AMD EPYC).", "r²SCAN Fermi sheets at 295 K, with their orbits in a magnetic field, in our DFT code (12 atoms): 73 s on 16 vCPUs (AMD EPYC).", "r²SCAN Fermi sheets at 0 K, with their orbits in a magnetic field, in our DFT code, 2 runs (12 atoms): 87 to 97 s each on 16 vCPUs (AMD EPYC, AMD EPYC 9755).", "PBEsol Fermi sheets at 295 K, with their orbits in a magnetic field, in our DFT code, in which at least one calculation stopped for want of memory: 76 s on 16 vCPUs (AMD EPYC).", "PBEsol Fermi sheets at 295 K, with their orbits in a magnetic field, in our DFT code (12 atoms): 123 s on 16 vCPUs (Intel Xeon).", "LAK Fermi sheets at 295 K, with their orbits in a magnetic field, in our DFT code, in which at least one calculation stopped for want of memory: 116 s on 16 vCPUs (Intel Xeon).", "LAK Fermi sheets at 295 K, with their orbits in a magnetic field, in our DFT code (12 atoms): 80 s on 16 vCPUs (Intel Xeon).", "HSE06 Fermi sheets at 295 K, with their orbits in a magnetic field, in our DFT code, in which at least one calculation stopped for want of memory: 182 s on 16 vCPUs (AMD EPYC).", "HSE06 Fermi sheets at 295 K, with their orbits in a magnetic field, in our DFT code (12 atoms): 59 s on 16 vCPUs (AMD EPYC).", "r²SCAN with spin–orbit coupling Fermi sheets at 295 K, with their orbits in a magnetic field, in our DFT code, in which at least one calculation stopped for want of memory: 768 s on 16 vCPUs (Intel Xeon).", "r²SCAN with spin–orbit coupling Fermi sheets at 295 K, with their orbits in a magnetic field, in our DFT code (12 atoms): 195 s on 16 vCPUs (Intel Xeon).", "r²SCAN Fermi sheets at 295 K, for the sum over their triangles, in our DFT code (12 atoms): 75 s on 16 vCPUs (Intel Xeon).", "PBEsol Fermi sheets at 295 K, for the sum over their triangles, in our DFT code (12 atoms): 79 s on 16 vCPUs (Intel Xeon).", "LAK Fermi sheets at 295 K, for the sum over their triangles, in our DFT code (12 atoms): 105 s on 16 vCPUs (Intel Xeon).", "HSE06 Fermi sheets at 295 K, for the sum over their triangles, in our DFT code (12 atoms): 236 s on 16 vCPUs (AMD EPYC).", "r²SCAN with spin–orbit coupling Fermi sheets at 295 K, for the sum over their triangles, in our DFT code (12 atoms): 285 s on 16 vCPUs (Intel Xeon)."]}